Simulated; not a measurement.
{"film": "Mo", "face": "Mo(110)", "precursor": "MoOF4", "co_reactants": ["AlH3(N(CH3)3)"], "about": "A calculated cycle of thermal atomic layer deposition (ALD), in growth on one face of the film itself, so it says nothing of nucleation on another material. Its values are calculated, and use a measurement only where they say so. The precursor and the process may never have been tried, and volatility wasn't calculated. * marks an adsorbed species, (g) a gas and (s) a solid. Formulas show which atoms are joined, and no multiple bonds.", "caveat": "In rev-vdW-DF2's tests of this slab with Cl, CO and an adatom, a finer k-mesh than the energies' moved an energy of adsorption by up to 0.03 eV (1.5%), a wider cell (where the site was the same) by 0.02 eV (0.8%), and more held layers by 0.02 eV (0.9%), where the percentages are of those energies' mean size.", "series": ["Thermal ALD on Mo(110) with AlH3(N(CH3)3), in which the metal's precursor changes", "Thermal ALD on Mo(110) from MoOF4, in which the co-reactant changes", "Thermal ALD from MoOF4 and AlH3(N(CH3)3), in which the film or its face changes"], "conditions": "MoOF4 at 10 Pa for 2 s, then AlH3(N(CH3)3) at 100 Pa for 10 s, each followed by 5 s in vacuum.", "method": {"slab": "The slab was cut from the crystal at rev-vdW-DF2's lattice (a = 3.149 Å), and is 6.7 Å thick, with its lowest 50% of atoms held.", "dft": "Plane-wave PAW DFT in our DFT code. Each adsorbed fragment and each step was calculated alone on a slab about 11 to 14 Å wide. Learned potentials proposed poses and paths, and rev-vdW-DF2 gave the structures and the adsorbates' harmonic vibrations. r²SCAN+rVV10, optB88-vdW and RPBE are single points on those. optB88-vdW is close kin to rev-vdW-DF2, so their agreement shows little. RPBE has no dispersion, and can leave a molecule unbound on those structures, which acts as a false barrier to its landing, so its kinetics means little for bulky precursors.", "network": "The steps were listed by rule: the loss of each ligand, the scissions of small fragments, chosen transfers of H and of ligands, and the ways to volatile products. A step outside that list may be faster. A metal complex or silane that any of our cycles doses is taken only in the pose in which it lands, even where a step makes it on the face. Some have a form that is lower by 0.2 to about 2 eV, so such a step can be far too slow. A larger ligand breaks down only by the one or two routes that a rough search with the learned potential PET-MAD found easiest, and takes H in one order. That choice matters: for one Ru precursor, adding other cycles' carbon fragments cut the growth 7 to 600 times, and the precursor's own deposition thousands of times. The co-reactant by itself runs on all this cycle's steps, which depend on the precursor's ligands, so its own deposit, and whether growth counts as self-limited, can differ greatly between cycles on one face.", "rates": "Harmonic transition-state theory, on the adsorbates' own modes less a saddle's lowest, with those under 50 cm⁻¹ raised to that, and ideal gases with their full entropy. There's no tunnelling, and equivalent paths count once. Diffusion and a molecule's landing in its adsorbed state are assumed to have no barrier. An atom joins or leaves a solid, with no barrier, as a bare adatom. On a flat face a lone one usually lies well above the solid, so the last ligand may leave more easily at a real step or island. A metal atom can also do so with one of the face's O, as at a kink, and in a further run with one halogen. Either can give etching, which may or may not be real. Where DFT's layers of a compound film's own elements, or of Al or Zn, gather into islands, atoms also pass straight between those and the solids, which can speed etching as well as growth, though a step's values are a lone adatom's. Other atoms first have to leave theirs.", "simulation": "Our own mean-field rate equations, with 15 sites a nm² and nothing fitted to measurements, ran from the clean face for up to 100 cycles. Residues can go on building up for thousands, so even a growth that isn't marked as still changing may later fall, or stop. By-products never return, one with a metal, Si or B but no C or H leaves no faster than its vapour pressure in that functional allows (where it isn't also a reactant, and the calculated solids and 100 Pa of O2 can make it up; RPBE's is often many powers of ten above the others', and can give false etching), and the face keeps its structure. In a cycle, residues stay on top and block the face, and a solid that their chemical potentials favour is only noted. The precursor was also run by itself, on the steps that all its cycles on this face share, and once more with its metal's carbides, nitrides, oxides and phosphides free to grow and one atomic layer of the film within reach. Any carbon of its own can also become graphite, with no barrier, in a third such run, and in no other. In those three its own O, and its N except on a nitride, are crowded as its other fragments are. No other solid has a surface of its own, so the model can miss the growth of an oxide that ends a real window. The cycles ended sooner only where they repeated exactly, or were very slow to integrate. Any others are marked as still changing if their deposit varied by over 5% plus 0.005 atoms a nm² in the last 30, unless they swing. A swing's mean can depend on the time steps. Bare foreign adatoms that are under 1e-20 a site name no solid, unless the face also holds islands of them, or bare carbon chains.", "crowding": "A fragment's binding weakens as in DFT's layers of it, or of one with the same two or more atoms other than H, and steeply beyond the densest, which a small cell can make too sharp for a large ligand. Any other, and NH3, is raised by the layer's spreading pressure times its van der Waals footprint, and if it's volatile by at most its binding. Any attraction in DFT's layers is left out, unless single atoms gather into islands. A gas with a calculated vapour pressure counts as volatile above 1e-4 Pa, a sharp switch that can itself start or stop the growth. Only this cycle's own layers lend their curves, so another cycle on this face may crowd the same fragment differently. A molecule that may lie on top of the layer takes almost no room, so one that evaporates slowly can pile up past a layer. A metal complex's saddle is raised as its reactants are, and any other by the mean of its two sides. There are no hydrogen bonds between unlike species, so NH3 and H2O are hindered too much. In 5678 of our rev-vdW-DF2 calculations of a fragment or a saddle in a layer of another, made after this rule was chosen, the mean rise was 0.52 eV, and 0.80 eV by this rule, whose mean error was 0.50 eV (77% of the rises' mean size). 40% of those layers were of O, CO, Cl or F, and 75% on pure metals. A full layer can jam, since a step's products need their whole size in it, which can give a false lack of growth. Growth can be very sensitive to those sizes: making one residue 7% smaller cut one cycle's a hundredfold, and giving fragments that differ only in H their own sizes, in place of one, moved some onsets by over 200 K, in several functionals alike. The model also assumes that H crowds only H, that bare metal atoms crowd only each other, that a co-reactant's own O, N, halogen, Si, B, Al or Zn species crowd only each other (but for O beside a halide or oxide precursor), and that all the rest crowd each other. In DFT's layers those groups do crowd each other. The assumption stands in for a real layer's defects and for reactions on top of it, so the groups' amounts can add up to more than a real face holds. One further run has a single group. Where a layer was calculated in two cells, and its lone fragment binds more strongly in the wider one than in the narrower, that gain is left out, as is any smaller repulsion. Once off its Al, the alane's amine is crowded with the precursor's residues, on its own layer's curve, but is raised by at most its binding."}, "checks_against_measurements": ["This model missed our pass mark against published processes (70% of each outcome right, and temperatures within 50 K, better than guessing their median and 75% in order). So did an earlier version, whose cases guided its changes. It ran at its own doses, on flat faces, and is fitted to no case, but wasn't built blind to any. Growth counted, self-limited or not, at any temperature that the paper tried, unless one foreign solid stayed favoured. The figures are rev-vdW-DF2's. Its new cases are too few for a pass. Of 6 processes that grew the metal, it grew it in 3, but all of those are just old cases with one more dose. In 6 that grew an oxide or a nitride, it grew no metal, but nothing else either. For 7 precursors, its temperatures of decomposition were a mean 219 K from the published ones (42% of the absolute temperature; +162 K with its sign), or 120 K (23%; +40 K) if their carbon can become graphite, against 85 K for guessing their median. Many of the published ones are only upper bounds, and one is disputed. On the old cases, which are no test of the changes, it grew the metal in 19 of the 24 that did (RPBE in 4, and rev-vdW-DF2 in 2 if every adsorbate crowds every other), and wrongly in 3 of the 11 that didn't. It was off by 78 K (16%; +58 K) in 18 lowest reported temperatures of growth, against 47 K for guessing, and by 267 K (50%; +255 K) in 8 of decomposition, or 126 K (24%; +37 K) with graphite, against 86 K. Temperatures outside 50 to 650 °C count as those ends, and without graphite 9 of the 15 precursors didn't decompose below 650 °C. Most of the processes that grew the metal burn the ligands of Ru, Rh or Ir, and none confirms the model's growth from a chloride, or of a silicide or an aluminide.", "Against the tabulated enthalpies of 26 whole reactions of 12 precursors (halides, carbonyls and RuO₄), for each molecule of precursor, the mean absolute error was 1.57 eV (47% of the mean size) in rev-vdW-DF2, 1.59 (47%) in r²SCAN+rVV10, 1.94 (57%) in optB88-vdW and 1.76 (52%) in RPBE. Every one was too far uphill in every method, so the methods' spread doesn't show this error. VASP repeated three of them in all but RPBE, and was a further 0.05 to 0.36 eV uphill (2% to 13% of the error). In rev-vdW-DF2, 93 differences between them of over 0.3 eV (5.1 on average) were 15% off, and 95% had the right sign. So rev-vdW-DF2 missed our pass mark (0.5 eV and 15%). For 3 that burn two precursors' ligands, the mean absolute error was 5.53 eV (8.9% of the mean size) in rev-vdW-DF2, 4.46 (7.1%) in r²SCAN+rVV10, 5.67 (9.1%) in optB88-vdW and 4.88 (7.8%) in RPBE. So rev-vdW-DF2 missed our pass mark (the same).", "Against 15 barriers of small molecules on Ru, Rh, Ir and NiAl, derived from measurements (three are those of functionals that match molecular beams, one of them RPBE), the mean absolute error was 0.41 eV (46% of the mean size) in rev-vdW-DF2, 0.50 (55%) in r²SCAN+rVV10, 0.35 (39%) in optB88-vdW and 0.16 (18%) in RPBE. On average rev-vdW-DF2 put the 7 from the gas 0.56 eV (77%) too low, the 5 splittings on the surface 0.29 eV (31%) too low and the 3 recombinations 0.28 eV (22%) too high. In rev-vdW-DF2, 29 differences between them of over 0.2 eV (0.87 on average) were 58% off, and 86% had the right sign. So rev-vdW-DF2 missed our pass mark (0.2 eV and 25%, with differences under 50% off and 85% right in sign). RPBE met it. Trends between faces are barely tested. No measured case had a halogen, a precursor or a large ligand, or was on Mo or a silicide.", "Against 9 binding energies of H, O and small molecules on Ru, Rh and Ir, derived from measurements, the mean absolute error was 0.33 eV (29% of the mean size) in rev-vdW-DF2, 0.49 (43%) in r²SCAN+rVV10, 0.33 (29%) in optB88-vdW and 0.29 (25%) in RPBE. In rev-vdW-DF2, all of them were too strong. RPBE's error is mostly that of NH₃ and two alkanes, which it binds too weakly or not at all. In rev-vdW-DF2, 7 differences between them of over 0.2 eV (0.61 on average) were 25% off, and 100% had the right sign. So rev-vdW-DF2 missed our pass mark (0.2 eV and 25%, with differences under 50% off and 85% right in sign). Trends between faces are barely tested. No measured case had a halogen, a precursor or a large ligand, or was on Mo or a compound."], "this_network": {"fragments": 113, "steps": {"with a saddle": 192, "with no saddle on their lowest proposed path": 5, "with an estimated top": 5, "dropped, since a fragment of theirs falls apart by itself": 4, "left out for want of a value": 1}, "layers": 20, "left_out": ["AlH2(N(CH3)3)* → AlH2* + N(CH3)3*"]}, "how_steps_are_given": "Each functional's list is the reaction energy and the barrier (electronic, in eV), and log10 of the rate constant per second at 200, 300 and 400 °C. All are for the bare face, and count from reactants that lie apart, so crowding changes them. A rate is the constant times each reactant's coverage, and a landing's is for one site at its dose's pressure. The bonds and the prefactor are rev-vdW-DF2's, and the prefactor goes with the electronic barrier at 300 °C. The lists of fastest steps rank only scissions, chosen transfers and desorption, and not additions or most other reverse steps, which may be faster.", "cycle": {"simulation": "rev-vdW-DF2's at 75 °C", "outcome": "growth, with solid Al2O3 favoured; the co-reactant by itself, from the clean face, goes on depositing its own metal", "its mean cycle's balance for each Mo atom, to two figures, without traces but with side reactions, which an endless supply of gas can make huge": "3.6 AlH3(N(CH3)3)(g) + 4.4 MoOF4(g) → Mo(s) + 1.2 MoF5(g) + 2.2 MoO2F2(g) + 3.6 AlHF2(g) + 3.6 N(CH3)3(g) + 3.6 H2(g)", "doubt": "For its gases to leave at 75 °C, the model's crowding has to weaken their binding: AlHF2's by at least 1.2 eV, MoO2F2's by at least 2.7 eV and MoF5's by at least 2.6 eV. On a real face they may stay, or react in another way.", "route": "One closed route along that cycle's net flows, for one unit of Mo. Others run beside it, so its net reaction needn't be the balance.", "net": {"reaction": "3 AlH3(N(CH3)3)(g) + 2 MoOF4(g) → Mo(s) + MoO2F2(g) + 3 AlHF2(g) + 3 N(CH3)3(g) + 3 H2(g)", "electronic energy, and free energy at 200, 300 and 400 °C with each gas at 1 bar, in eV": {"rev-vdW-DF2": [-4.48, -8.12, -8.81, -9.5], "r²SCAN+rVV10": [-4.15, -7.79, -8.48, -9.18], "optB88-vdW": [-4.28, -7.92, -8.61, -9.31], "RPBE": [-5.06, -8.69, -9.38, -10.08]}, "agreement": "The functionals agree on the sign at 300 °C, where they differ by up to 0.90 eV, or 10% of its mean size.", "by_other_methods": {"about": "Enthalpy at 298 K, partly from measurement. The gases and the solid's free atoms are in each method, in Gaussians, with rev-vdW-DF2's vibrations. The atoms condense by their elements' measured enthalpies of sublimation (CRC Handbook, 2000), and a compound forms from its elements in rev-vdW-DF2. It has no spin–orbit coupling, whose lowering of a heavy atom would put deposition further downhill. No rate or simulation uses it. Against the tabulated enthalpies of 12 reductions of gaseous halides and oxides by H₂, the mean absolute error was 0.46 eV (20% of the mean size) in ωB97M-V, 0.55 (23%) in ωB97M(2) and 0.35 (15%) in CCSD(T). So ωB97M-V missed our pass mark (0.5 eV and 15%). On the 26 reactions by which the slabs' methods were checked, the mean absolute error was 0.72 eV (21% of the mean size) in ωB97M-V, 0.85 (25%) in ωB97M(2) and 0.32 (9.4%) in CCSD(T). On the 3 that burn ligands, the mean absolute error was 1.68 eV (2.7% of the mean size) in ωB97M-V, 1.68 (2.7%) in ωB97M(2) and 0.32 (2.1%) in CCSD(T) (on the 1 that gave a value). No scored case had Rh or Ir.", "enthalpy_at_25_°C_eV": {"CCSD(T)": -6.78, "ωB97M-V": -6.19, "ωB97M(2)": -5.73}}}, "doses": [{"dose": "MoOF4", "sum": "2 MoOF4(g) + 2 AlF* + Al* + 3 H* + 2 O* → MoO2F2(g) + MoO2F2* + 3 AlHF2(g)", "steps": [{"step": "MoOF4(g) → MoOF4*", "times": "2", "rev-vdW-DF2": [-3.61, 0.0, 3.8, 3.7, 3.7], "r²SCAN+rVV10": [-4.19, 0.0, 3.8, 3.7, 3.7], "optB88-vdW": [-3.7, 0.0, 3.8, 3.7, 3.7], "RPBE": [-2.01, 0.0, 3.8, 3.7, 3.7]}, {"step": "MoOF4* → MoOF3* + F*, with no saddle by assumption", "times": "2", "note": "Many starts of MoOF4* fell apart as they relaxed on the learned potential PET-MAD, so the simulation lets it split and rejoin with no saddle, beside any path that has one. DFT didn't test that.", "reaction_energy_eV": {"rev-vdW-DF2": -0.59, "r²SCAN+rVV10": -0.57, "optB88-vdW": -0.61, "RPBE": -0.79}}, {"step": "MoOF3* → MoOF2* + F*", "times": "2", "rev-vdW-DF2": [-0.16, 0.44, 8.0, 8.8, 9.4], "r²SCAN+rVV10": [-0.23, 0.38, 8.7, 9.4, 9.9], "optB88-vdW": [-0.16, 0.41, 8.3, 9.1, 9.6], "RPBE": [0.0, 0.64, 5.9, 7.0, 7.9], "bonds_at_the_saddle": "Mo–F 2.38 Å", "log10_prefactor": 12.7}, {"step": "MoOF2* + O* → MoO2F2*, with no saddle by assumption", "times": "2", "note": "Many starts of MoO2F2* fell apart as they relaxed on the learned potential PET-MAD, so the simulation lets it split and rejoin with no saddle, beside any path that has one. DFT didn't test that.", "reaction_energy_eV": {"rev-vdW-DF2": 0.38, "r²SCAN+rVV10": 0.44, "optB88-vdW": 0.4, "RPBE": 0.38}}, {"step": "MoO2F2* → MoO2F2(g)", "rev-vdW-DF2": [4.05, 4.05, -24.8, -17.4, -12.2], "r²SCAN+rVV10": [4.54, 4.54, -30.0, -21.7, -15.9], "optB88-vdW": [4.08, 4.08, -25.1, -17.6, -12.4], "RPBE": [2.51, 2.51, -8.3, -3.8, -0.7], "log10_prefactor": 18.3}, {"step": "Al* + F* → AlF*", "rev-vdW-DF2": [-0.67, 0.47, 8.1, 9.0, 9.6], "r²SCAN+rVV10": [-0.62, 0.63, 6.4, 7.6, 8.4], "optB88-vdW": [-0.66, 0.47, 8.1, 9.0, 9.6], "RPBE": [-0.95, 0.46, 8.2, 9.1, 9.7], "bonds_at_the_saddle": "Al–F 2.32 Å", "log10_prefactor": 13.1}, {"step": "AlF* + F* → AlF2*", "times": "3", "rev-vdW-DF2": [-0.16, 0.33, 9.3, 9.9, 10.3], "r²SCAN+rVV10": [-0.11, 0.41, 8.4, 9.2, 9.7], "optB88-vdW": [-0.18, 0.33, 9.3, 9.9, 10.3], "RPBE": [-0.23, 0.34, 9.2, 9.9, 10.3], "bonds_at_the_saddle": "Al–F 2.34 Å", "log10_prefactor": 12.8}, {"step": "AlF2* + H* → AlHF2*", "times": "3", "rev-vdW-DF2": [0.01, 0.03, 12.9, 12.9, 13.0], "r²SCAN+rVV10": [0.0, 0.03, 12.9, 12.9, 13.0], "optB88-vdW": [0.0, 0.03, 12.9, 12.9, 13.0], "RPBE": [0.02, 0.03, 12.8, 12.9, 12.9], "bonds_at_the_saddle": "Al–H 2.37 Å", "log10_prefactor": 13.2}, {"step": "AlHF2* → AlHF2(g)", "times": "3", "rev-vdW-DF2": [2.43, 2.43, -8.9, -4.5, -1.5], "r²SCAN+rVV10": [2.8, 2.8, -12.8, -7.7, -4.2], "optB88-vdW": [2.39, 2.39, -8.4, -4.1, -1.1], "RPBE": [1.88, 1.88, -3.0, 0.4, 2.7], "log10_prefactor": 16.9}]}, {"dose": "AlH3(N(CH3)3)", "sum": "3 AlH3(N(CH3)3)(g) + MoO2F2* → Mo(s) + 2 AlF* + Al* + 3 N(CH3)3(g) + 3 H2(g) + 3 H* + 2 O*", "steps": [{"step": "AlH3(N(CH3)3)(g) → AlH3(N(CH3)3)*", "times": "3", "rev-vdW-DF2": [-3.54, 0.0, 4.9, 4.9, 4.9], "r²SCAN+rVV10": [-3.95, 0.0, 4.9, 4.9, 4.9], "optB88-vdW": [-3.43, 0.0, 4.9, 4.9, 4.9], "RPBE": [-2.6, 0.0, 4.9, 4.9, 4.9]}, {"step": "AlH3(N(CH3)3)* → AlH2(N(CH3)3)* + H*, with no saddle by assumption", "times": "3", "note": "Many starts of AlH3(N(CH3)3)* fell apart as they relaxed on the learned potential PET-MAD, so the simulation lets it split and rejoin with no saddle, beside any path that has one. DFT didn't test that.", "reaction_energy_eV": {"rev-vdW-DF2": -0.13, "r²SCAN+rVV10": -0.16, "optB88-vdW": -0.1, "RPBE": -0.16}}, {"step": "AlH2(N(CH3)3)* → AlH(N(CH3)3)* + H*", "times": "3", "note": "Its lowest proposed path had no saddle. Any further barrier is the height of a pose on that path over the lowest one. In DFT further bonds parted beyond its top.", "rev-vdW-DF2": [-0.19, 0.02, 12.8, 12.8, 12.7], "r²SCAN+rVV10": [-0.22, 0.0, 13.0, 13.0, 13.0], "optB88-vdW": [-0.16, 0.06, 12.3, 12.4, 12.4], "RPBE": [-0.2, 0.06, 12.3, 12.4, 12.4], "log10_prefactor": 12.9}, {"step": "AlH(N(CH3)3)* → Al(N(CH3)3)* + H*", "times": "3", "rev-vdW-DF2": [-0.2, 0.04, 12.9, 12.9, 12.9], "r²SCAN+rVV10": [-0.23, 0.03, 13.0, 13.0, 13.0], "optB88-vdW": [-0.18, 0.05, 12.7, 12.8, 12.8], "RPBE": [-0.21, 0.05, 12.7, 12.8, 12.8], "bonds_at_the_saddle": "Al–H 1.93 Å", "log10_prefactor": 13.3}, {"step": "Al(N(CH3)3)* → Al* + N(CH3)3*", "times": "3", "rev-vdW-DF2": [0.26, 0.94, 3.7, 5.3, 6.5], "r²SCAN+rVV10": [0.34, 1.09, 2.0, 4.0, 5.3], "optB88-vdW": [0.24, 0.91, 4.0, 5.6, 6.7], "RPBE": [0.74, 1.05, 2.5, 4.4, 5.7], "bonds_at_the_saddle": "Al–N 3.19 Å", "log10_prefactor": 13.6}, {"step": "N(CH3)3* → N(CH3)3(g)", "times": "3", "rev-vdW-DF2": [1.18, 1.18, 4.9, 6.9, 8.2], "r²SCAN+rVV10": [1.34, 1.34, 3.1, 5.4, 7.0], "optB88-vdW": [1.24, 1.24, 4.2, 6.3, 7.8], "RPBE": [0.13, 0.13, 13.0, 13.1, 13.1], "log10_prefactor": 17.2}, {"step": "MoO2F2* → MoO2F* + F*", "rev-vdW-DF2": [-0.27, 0.45, 8.3, 9.2, 9.7], "r²SCAN+rVV10": [-0.36, 0.43, 8.5, 9.3, 9.9], "optB88-vdW": [-0.27, 0.42, 8.7, 9.4, 10.0], "RPBE": [-0.16, 0.48, 8.0, 8.9, 9.5], "bonds_at_the_saddle": "Mo–F 2.96 Å", "log10_prefactor": 13.1}, {"step": "MoO2F* → MoO2* + F*", "rev-vdW-DF2": [0.08, 0.65, 5.1, 6.3, 7.1], "r²SCAN+rVV10": [0.0, 0.64, 5.2, 6.4, 7.2], "optB88-vdW": [0.06, 0.62, 5.4, 6.5, 7.3], "RPBE": [0.3, 0.79, 3.6, 5.0, 6.1], "bonds_at_the_saddle": "Mo–F 2.57 Å", "log10_prefactor": 12.0}, {"step": "MoO2* → MoO* + O*", "rev-vdW-DF2": [0.02, 10.8, 11.1, 11.3], "r²SCAN+rVV10": [-0.01, 10.8, 11.1, 11.3], "optB88-vdW": [-0.01, 0.15, 11.0, 11.3, 11.5], "RPBE": [-0.07, 0.07, 11.8, 11.9, 12.0], "bonds_at_the_saddle": "Mo–O 3.15 Å", "log10_prefactor": 12.6}, {"step": "MoO* → Mo(s) + O*, as at a kink, with no saddle by assumption", "reaction_energy_eV": {"rev-vdW-DF2": -1.58, "r²SCAN+rVV10": -1.63, "optB88-vdW": -1.51, "RPBE": -1.52}}, {"step": "Al* + F* → AlF*", "times": "2", "values": "as above"}, {"step": "2 H* → H2*, with no saddle by assumption", "times": "3", "note": "Many starts of H2* fell apart as they relaxed on the learned potential PET-MAD, so the simulation lets it split and rejoin with no saddle, beside any path that has one. DFT didn't test that.", "reaction_energy_eV": {"rev-vdW-DF2": 1.01, "r²SCAN+rVV10": 1.13, "optB88-vdW": 0.99, "RPBE": 0.95}}, {"step": "H2* → H2(g)", "times": "3", "rev-vdW-DF2": [0.4, 0.4, 10.5, 11.1, 11.6], "r²SCAN+rVV10": [0.49, 0.49, 9.5, 10.3, 10.9], "optB88-vdW": [0.35, 0.35, 11.0, 11.6, 11.9], "RPBE": [0.21, 0.21, 12.6, 12.8, 13.0], "log10_prefactor": 14.7}]}]}, "competing_reactions": {"fastest_steps_of_each_reactant_and_ligand": {"MoOF4*": [{"step": "MoOF4* → MoOF3* + F*, with no saddle by assumption", "values": "as above"}, {"step": "MoOF4* → MoF4* + O*", "rev-vdW-DF2": [-0.93, 0.13, 11.3, 11.6, 11.8], "r²SCAN+rVV10": [-0.98, 0.12, 11.4, 11.6, 11.8], "optB88-vdW": [-0.93, 0.12, 11.5, 11.7, 11.8], "RPBE": [-0.93, 0.1, 11.7, 11.9, 12.0], "bonds_at_the_saddle": "Mo–O 2.60 Å", "log10_prefactor": 12.7}, {"step": "MoOF4* + Al* → MoOF3* + AlF*", "rev-vdW-DF2": [-1.26, 0.19, 10.9, 11.2, 11.5], "r²SCAN+rVV10": [-1.19, 0.26, 10.1, 10.6, 11.0], "optB88-vdW": [-1.27, 0.19, 10.8, 11.2, 11.4], "RPBE": [-1.74, 0.25, 10.2, 10.7, 11.0], "bonds_at_the_saddle": "Mo–F 2.13 Å, F–Al 2.35 Å", "log10_prefactor": 12.9}, {"step": "MoOF4* → MoOF4(g)", "rev-vdW-DF2": [3.61, 3.61, -20.1, -13.5, -8.9], "r²SCAN+rVV10": [4.19, 4.19, -26.3, -18.6, -13.3], "optB88-vdW": [3.7, 3.7, -21.1, -14.4, -9.7], "RPBE": [2.01, 2.01, -3.1, 0.5, 3.0], "log10_prefactor": 18.2}], "AlH3(N(CH3)3)*": [{"step": "AlH3(N(CH3)3)* → AlH2(N(CH3)3)* + H*", "rev-vdW-DF2": [-0.13, 0.08, 12.5, 12.6, 12.7], "r²SCAN+rVV10": [-0.16, 0.07, 12.6, 12.7, 12.7], "optB88-vdW": [-0.1, 0.1, 12.3, 12.4, 12.5], "RPBE": [-0.16, 0.08, 12.4, 12.5, 12.6], "bonds_at_the_saddle": "Al–H 1.90 Å", "log10_prefactor": 13.3}, {"step": "AlH3(N(CH3)3)* → AlH3* + N(CH3)3*", "rev-vdW-DF2": [0.57, 1.39, -1.0, 1.4, 3.1], "r²SCAN+rVV10": [0.66, 1.5, -2.2, 0.4, 2.3], "optB88-vdW": [0.53, 1.38, -0.9, 1.5, 3.2], "RPBE": [0.84, 1.48, -2.0, 0.6, 2.4], "bonds_at_the_saddle": "Al–N 3.16 Å", "log10_prefactor": 13.6}, {"step": "AlH3(N(CH3)3)* → AlH3(N(CH3)3)(g)", "rev-vdW-DF2": [3.54, 3.54, -19.6, -13.2, -8.7], "r²SCAN+rVV10": [3.95, 3.95, -24.0, -16.8, -11.8], "optB88-vdW": [3.43, 3.43, -18.3, -12.1, -7.8], "RPBE": [2.6, 2.6, -9.5, -4.9, -1.6], "log10_prefactor": 18.0}], "N(CH3)3*": [{"step": "N(CH3)3* → CH3N(CH2)CH3* + H*", "rev-vdW-DF2": [-0.74, 0.59, 7.9, 8.7, 9.3], "r²SCAN+rVV10": [-0.84, 0.62, 7.6, 8.4, 9.1], "optB88-vdW": [-0.63, 0.68, 6.9, 7.9, 8.6], "RPBE": [-0.49, 0.75, 6.2, 7.3, 8.1], "bonds_at_the_saddle": "C–H 1.49 Å", "log10_prefactor": 13.9}, {"step": "N(CH3)3* → N(CH3)3(g)", "values": "as above"}, {"step": "N(CH3)3* + O* → CH3N(CH2)CH3* + OH*", "rev-vdW-DF2": [0.37, 1.37, -1.1, 1.2, 2.8], "r²SCAN+rVV10": [0.33, 1.4, -1.4, 1.0, 2.6], "optB88-vdW": [0.49, 1.46, -2.0, 0.4, 2.2], "RPBE": [0.61, 1.59, -3.4, -0.7, 1.2], "bonds_at_the_saddle": "C–H 1.50 Å, H–O 1.16 Å", "log10_prefactor": 13.3}]}, "the_precursor_alone": {"about": "One dose and purge of the precursor on the clean face at 400 °C, in rev-vdW-DF2's simulation.", "gases_given_off_less_taken_up_per_nm2": {"MoOF4(g)": -6.8, "MoF5(g)": 2.8, "MoO2F2(g)": 0.8, "MoOF3(g)": 0.39, "MoF4(g)": 0.15}, "left_on_each_nm2": {"F*": 9.5, "O*": 4.8}, "doubt": "For its gases to leave at 400 °C, the model's crowding has to weaken their binding: MoF5's by at least 1.3 eV, MoO2F2's by at least 1.5 eV and MoOF3's by at least 1.5 eV. On a real face they may stay, or react in another way.", "one_of_its_routes": "MoOF4(g) → 1/5 Mo(s) + 4/5 MoF5(g) + O*", "steps": [{"step": "MoOF4(g) → MoOF4*", "values": "as above"}, {"step": "MoOF4* → MoF4* + O*", "times": "4/5", "values": "as above"}, {"step": "MoOF4* → MoOF3* + F*, with no saddle by assumption", "times": "1/5", "values": "as above"}, {"step": "MoOF3* → MoF3* + O*", "times": "1/5", "rev-vdW-DF2": [-0.43, 0.38, 8.9, 9.6, 10.1], "r²SCAN+rVV10": [-0.48, 0.34, 9.3, 9.9, 10.3], "optB88-vdW": [-0.42, 0.37, 9.0, 9.6, 10.1], "RPBE": [-0.37, 0.45, 8.1, 8.9, 9.5], "bonds_at_the_saddle": "Mo–O 2.86 Å", "log10_prefactor": 12.9}, {"step": "MoF3* → MoF2* + F*", "times": "1/5", "rev-vdW-DF2": [-0.44, 0.35, 9.0, 9.7, 10.1], "r²SCAN+rVV10": [-0.51, 0.34, 9.2, 9.8, 10.2], "optB88-vdW": [-0.47, 0.33, 9.2, 9.8, 10.3], "RPBE": [-0.25, 0.53, 7.1, 8.1, 8.8], "bonds_at_the_saddle": "Mo–F 2.26 Å", "log10_prefactor": 12.8}, {"step": "MoF2* → MoF* + F*", "times": "1/5", "rev-vdW-DF2": [0.3, 0.93, 4.0, 5.7, 6.9], "r²SCAN+rVV10": [0.25, 0.94, 3.9, 5.6, 6.8], "optB88-vdW": [0.3, 0.93, 4.0, 5.7, 7.0], "RPBE": [0.15, 0.79, 5.5, 6.9, 8.0], "bonds_at_the_saddle": "Mo–F 2.29 Å", "log10_prefactor": 13.9}, {"step": "MoF* → Mo* + F*", "times": "1/5", "rev-vdW-DF2": [0.16, 0.58, 6.5, 7.6, 8.3], "r²SCAN+rVV10": [0.12, 0.62, 6.1, 7.2, 8.0], "optB88-vdW": [0.13, 0.55, 6.8, 7.8, 8.5], "RPBE": [0.41, 0.72, 5.0, 6.3, 7.3], "bonds_at_the_saddle": "Mo–F 2.80 Å", "log10_prefactor": 12.7}, {"step": "MoF4* + F* → MoF5*, with no saddle by assumption", "times": "4/5", "note": "Many starts of MoF5* fell apart as they relaxed on the learned potential PET-MAD, so the simulation lets it split and rejoin with no saddle, beside any path that has one. DFT didn't test that.", "reaction_energy_eV": {"rev-vdW-DF2": 0.63, "r²SCAN+rVV10": 0.6, "optB88-vdW": 0.64, "RPBE": 0.44}}, {"step": "MoF5* → MoF5(g)", "times": "4/5", "rev-vdW-DF2": [4.0, 4.0, -23.3, -16.0, -11.0], "r²SCAN+rVV10": [4.52, 4.52, -28.8, -20.6, -14.8], "optB88-vdW": [4.08, 4.08, -24.1, -16.7, -11.6], "RPBE": [2.62, 2.62, -8.6, -3.9, -0.6], "log10_prefactor": 19.2}, {"step": "Mo* → Mo(s)", "times": "1/5", "reaction_energy_eV": {"rev-vdW-DF2": -1.12, "r²SCAN+rVV10": -1.18, "optB88-vdW": -1.03, "RPBE": -0.99}}]}, "by_thermodynamics": {"about": "Each reactant's most favourable overall reaction by itself or with the film, whatever its rate, among the calculated solids and this network's gases, by rev-vdW-DF2's free energy at 300 °C.", "MoOF4": "none", "AlH3(N(CH3)3)": {"reaction": "6 Mo(s) + AlH3(N(CH3)3)(g) → 3 Mo2C(s) + AlN(s) + 6 H2(g)", "electronic energy, and free energy at 200, 300 and 400 °C with each gas at 1 bar, in eV": {"rev-vdW-DF2": [-3.46, -7.13, -7.68, -8.24], "r²SCAN+rVV10": [-3.14, -6.81, -7.36, -7.92], "optB88-vdW": [-3.39, -7.07, -7.61, -8.17], "RPBE": [-2.32, -6.0, -6.54, -7.11]}, "agreement": "The functionals agree on the sign at 300 °C, where they differ by up to 1.14 eV, or 16% of its mean size."}}, "decomposition_in_the_gas": {"method": "Single points in Gaussian bases in our DFT code, on PBE0-D3(BJ) structures, for the single steps that a search with the learned potential OrbMol-v2 found likeliest. Saddles have transition-state theory's rates, and bonds that break without one a ceiling, from rejoining at every collision. The rates are for 10 Pa of the vapour in 100 Pa of N2, and are forward ones alone, so less is lost where the products rejoin. Surfaces, chains and routes of several steps aren't counted, and can be far faster. Against 5 measured rates of silanes' and aluminium alkyls' eliminations at high pressure, the rates were off by a mean factor of 18.1 in ωB97M-V, 19.8 in PBE0-D3(BJ) and 86.0 in r²SCAN-D4. As free-energy barriers, in ωB97M-V, 8 differences between them of over 0.2 eV (0.68 on average) were 29% off, and 100% had the right sign. So ωB97M-V missed our pass mark (tenfold, with differences under 50% off and 85% right in sign). No transition metal's rate was checked, nor the slowing at low pressure. These rates aren't in the simulation.", "MoOF4": {"fastest_at_400_°C": "MoOF4 → MoOF3 + F", "log10 of a ceiling on the calculated channels' forward rate per second at 200, 300 and 400 °C": {"ωB97M-V": [-27.2, -19.4, -14.2], "PBE0-D3(BJ)": [-27.4, -19.6, -14.3], "r²SCAN-D4": [-32.3, -23.6, -17.5], "ωB97M(2)": [-28.7, -20.7, -15.2], "CCSD(T)": [-27.8, -19.9, -14.6]}}, "AlH3(N(CH3)3)": {"fastest_at_400_°C": "AlH3(N(CH3)3) → AlH3 + N(CH3)3", "log10 of a ceiling on the calculated channels' forward rate per second at 200, 300 and 400 °C": {"ωB97M-V": [2.3, 4.2, 5.3], "PBE0-D3(BJ)": [2.3, 4.2, 5.3], "r²SCAN-D4": [2.0, 4.1, 5.2], "ωB97M(2)": [2.2, 4.2, 5.3], "CCSD(T)": [2.1, 4.1, 5.3]}}}}, "simulated_growth": {"about": "Simulated every 25 °C. Growth is the metal's atoms a nm² in the last cycle, and counts from 0.15. It's unlimited, as in chemical vapour deposition, if it's over 30 or if a dose of the precursor by itself still deposits over a quarter as much after 200 to 1,900 s of it, on the shared steps, which lack any traps or routes that this cycle's add. That deposit may then still be changing, by tenfold or more. What one reactant deposits otherwise is named at about that share, and etching is a net loss of the metal. Such rates assume an endless supply of gas. Self-limited growth needn't be saturated, since the cycle may clear the residues that stop a reactant by itself. A window is where growth is self-limited, the metal's share of the deposit is within 9 at.% of the film's, the precursor doesn't go on depositing with its residues, and no foreign solid is named. One is named only if it's favoured at the end of every dose (in unlimited growth, of the precursor's), among the elements and the incomplete set of compounds, nearly all binary, that were calculated. The face also has to hold over one atom a nm² of each of its foreign elements, even if only in whole ligands, so a solid may be favoured within a window too. Of several, the one that gains most for each of its atoms is named, though another may be more stable. Where the cycles swing, and no solid passes that test in all of them, one that passes it in over half of them is named. All four functionals put every checked deposition from a halide, a carbonyl or RuO4 too far uphill, by about half of its enthalpy's mean size, so a lack of growth, or etching, may be false even where they agree.", "doubt": "No calculated solid limits how fast AlHF2 can leave, so that volatility is assumed. AlF or AlF3 leaves as fast as its vapour pressure in the model allows at 275 to 350, 400 to 425 and 475 °C in rev-vdW-DF2; 425 to 625 °C in r²SCAN+rVV10; 250 to 375 and 425 to 500 °C in optB88-vdW; 175 to 225 °C in RPBE. That rate is an upper bound, and the pressure can be several powers of ten off, so any etching, onset or end of growth there is unsure. At 300 °C in rev-vdW-DF2; 275 to 300 °C in optB88-vdW the cycles don't settle, but swing, and their mean is given. Such swings need the model's uniform layer, and may not be real. Near or below the simulated amounts of O*, DFT's layers rebuild the face or react, so their saturation is unsure, and a real face may go on reacting.", "rev-vdW-DF2": {"outcomes": {"50 °C": "no growth of Mo, with solid Al2O3 favoured; the co-reactant by itself, from the clean face, goes on depositing its own metal", "75 °C": "growth, with solid Al2O3 favoured; the co-reactant by itself, from the clean face, goes on depositing its own metal", "100 to 150 °C": "no growth of Mo, with solid AlF3 favoured; the co-reactant by itself, from the clean face, goes on depositing its own metal", "175 to 250 °C": "no growth of Mo, with solid Al2O3 favoured; the co-reactant by itself, from the clean face, goes on depositing its own metal", "275 to 300 °C": "the cycles deposit an excess of the co-reactant's metal, with solid Al2O3 favoured; the co-reactant by itself, from the clean face, goes on depositing its own metal", "325 to 350 °C": "the cycles deposit an excess of the co-reactant's metal, off the film's composition, with solid C favoured; the co-reactant by itself, from the clean face, goes on depositing its own metal", "375 °C": "the cycles deposit an excess of the co-reactant's metal, with solid Al2O3 favoured; the co-reactant by itself, from the clean face, goes on depositing its own metal", "400 to 500 °C": "the cycles deposit an excess of the co-reactant's metal, off the film's composition, with solid Al2O3 favoured; the co-reactant by itself, from the clean face, goes on depositing its own metal", "525 to 650 °C": "the cycles deposit an excess of the co-reactant's metal, off the film's composition, with solid C favoured; the co-reactant by itself, from the clean face, goes on depositing its own metal"}, "°C": [100, 150, 200, 250, 300, 350, 400], "Mo in a cycle": [0, 0, 0, 0, 0.055, 1.7, 0.26], "Al in a cycle": [0, 0, 0, -0.03, 48000, 11000000, 11000000], "Mo from the precursor alone": [0, 0, 0, 0, 0, 0, 0], "atoms from AlH3(N(CH3)3) alone, in one dose after a long exposure of the clean face": [260, 8800, 86000, 600000, 3700000, 11000000, 11000000], "still_changing_in_the_last_cycle": "375 and 475 °C", "where_the_layer_swings_from_cycle_to_cycle_so_that_the_last_ones'_mean_is_given": "75 and 275 to 300 °C", "at_50_°C_where_the_cycles_give_no_growth": {"left_on_each_nm2": {"H*": 14, "AlF3*": 4.8, "MoO2F2*": 4.1, "O*": 1.4}}}, "r²SCAN+rVV10": {"outcomes": {"50 °C": "no growth of Mo, with solid Al2O3 favoured", "75 to 100 °C": "no growth of Mo, with solid Al2O3 favoured; the co-reactant by itself, from the clean face, goes on depositing its own metal", "125 °C": "growth, with solid Al2O3 favoured; the co-reactant by itself, from the clean face, goes on depositing its own metal", "150 to 425 °C": "no growth of Mo, with solid Al2O3 favoured; the co-reactant by itself, from the clean face, goes on depositing its own metal", "450 to 475 °C": "the cycles deposit an excess of the co-reactant's metal, with solid Al2O3 favoured; the co-reactant by itself, from the clean face, goes on depositing its own metal", "500 to 575 °C": "the cycles deposit an excess of the co-reactant's metal, off the film's composition, with solid Al2O3 favoured; the co-reactant by itself, from the clean face, goes on depositing its own metal", "600 to 650 °C": "the cycles deposit an excess of the co-reactant's metal, off the film's composition, with solid C favoured; the co-reactant by itself, from the clean face, goes on depositing its own metal"}, "°C": [100, 150, 200, 250, 300, 350, 400], "Mo in a cycle": [0.022, 0, 0, 0, 0, 0, 0], "Al in a cycle": [0, 0, 0, 0, 0, 0, -0.028], "Mo from the precursor alone": [0, 0, 0, 0, 0, 0, 0], "atoms from AlH3(N(CH3)3) alone, in one dose after a long exposure of the clean face": [2.7, 120, 2600, 23000, 150000, 910000, 6700000], "still_changing_in_the_last_cycle": "450 to 475 °C", "at_100_°C_where_the_cycles_give_no_growth": {"left_on_each_nm2": {"H*": 14, "O*": 12, "AlF3*": 4.3, "F*": 1.4}, "most_limiting_step": "AlHF2* → AlHF2(g), in the dose and purge of AlH3(N(CH3)3). Its barrier on the bare face is 2.80 eV. Made ten times faster both ways, it raises the growth a few cycles later from 0.022 to 0.25, the most of 11 tried that pile up no residue. Over the last 20 of 200 more cycles the mean growth is 0.29 with that haste, and 0.022 without."}}, "optB88-vdW": {"outcomes": {"50 °C": "no growth of Mo, with solid AlF3 favoured; the co-reactant by itself, from the clean face, goes on depositing its own metal", "75 to 250 °C": "no growth of Mo, with solid Al2O3 favoured; the co-reactant by itself, from the clean face, goes on depositing its own metal", "275 to 300 °C": "the cycles deposit an excess of the co-reactant's metal, with solid Al2O3 favoured; the co-reactant by itself, from the clean face, goes on depositing its own metal", "325 to 350 °C": "the cycles deposit an excess of the co-reactant's metal, off the film's composition, with solid C favoured; the co-reactant by itself, from the clean face, goes on depositing its own metal", "375 °C": "the cycles deposit an excess of the co-reactant's metal, off the film's composition, with solid Al2O3 favoured; the co-reactant by itself, from the clean face, goes on depositing its own metal", "400 °C": "the cycles deposit an excess of the co-reactant's metal, with solid Al2O3 favoured; the co-reactant by itself, from the clean face, goes on depositing its own metal", "425 to 450 °C": "the cycles deposit an excess of the co-reactant's metal, off the film's composition, with solid Al2O3 favoured; the co-reactant by itself, from the clean face, goes on depositing its own metal", "475 to 650 °C": "the cycles deposit an excess of the co-reactant's metal, off the film's composition, with solid C favoured; the co-reactant by itself, from the clean face, goes on depositing its own metal"}, "°C": [100, 150, 200, 250, 300, 350, 400], "Mo in a cycle": [0, 0, 0, 0, 0.12, 2.0, 0.034], "Al in a cycle": [0, 0, 0, -0.051, 110000, 11000000, 1700000], "Mo from the precursor alone": [0, 0, 0, 0, 0, 0, 0], "atoms from AlH3(N(CH3)3) alone, in one dose after a long exposure of the clean face": [600, 18000, 180000, 1100000, 8100000, 11000000, 11000000], "still_changing_in_the_last_cycle": "400 and 475 °C", "where_the_layer_swings_from_cycle_to_cycle_so_that_the_last_ones'_mean_is_given": "275 to 300 °C", "at_250_°C_where_the_cycles_give_no_growth": {"left_on_each_nm2": {"AlF*": 15, "Al*": 14, "O*": 9.6, "F*": 3.2}}}, "RPBE": {"outcomes": {"50 to 150 °C": "no growth of Mo, with solid AlF3 favoured; the co-reactant by itself, from the clean face, goes on depositing its own metal", "175 °C": "the cycles deposit an excess of the co-reactant's metal, with solid Al2O3 favoured; the co-reactant by itself, from the clean face, goes on depositing its own metal", "200 to 225 °C": "the cycles deposit an excess of the co-reactant's metal, off the film's composition, with solid Al2O3 favoured; the co-reactant by itself, from the clean face, goes on depositing its own metal", "250 °C": "the cycles deposit an excess of the co-reactant's metal, off the film's composition; the co-reactant by itself, from the clean face, goes on depositing its own metal", "275 to 325 °C": "the cycles deposit an excess of the co-reactant's metal, off the film's composition, with solid Mo2C favoured; the co-reactant by itself, from the clean face, goes on depositing its own metal", "350 to 475 °C": "the cycles deposit an excess of the co-reactant's metal, with solid Al2O3 favoured; the co-reactant by itself, from the clean face, goes on depositing its own metal", "500 °C": "the cycles deposit an excess of the co-reactant's metal, off the film's composition, with solid Mo2C favoured; the co-reactant by itself, from the clean face, goes on depositing its own metal", "525 to 625 °C": "etching, with solid Mo2C favoured; the co-reactant by itself, from the clean face, goes on depositing its own metal", "650 °C": "etching; the co-reactant by itself, from the clean face, goes on depositing its own metal"}, "°C": [100, 150, 200, 250, 300, 350, 400], "Mo in a cycle": [0, 0, 5.6, 8.8, 10, 0, 0], "Al in a cycle": [0, -0.014, 3800, 110000, 760000, 33000, 110000], "Mo from the precursor alone": [0, 0, 0, 0, 0, 0, 0], "atoms from AlH3(N(CH3)3) alone, in one dose after a long exposure of the clean face": [15, 590, 10000, 80000, 610000, 4000000, 11000000], "still_changing_in_the_last_cycle": "400 to 425 °C", "where_the_layer_swings_from_cycle_to_cycle_so_that_the_last_ones'_mean_is_given": "175 °C", "at_150_°C_where_the_cycles_give_no_growth": {"left_on_each_nm2": {"AlF*": 14, "Al*": 14, "F*": 8.4, "O*": 5.8}}}, "rev-vdW-DF2, if every adsorbate crowds every other": {"50 °C": "no growth of Mo, with solid AlF3 favoured", "75 °C": "self-limited growth, with solid Al2O3 favoured", "100 to 150 °C": "no growth of Mo, with solid Al2O3 favoured", "175 to 650 °C": "no growth of Mo, with solid MoO2 favoured"}, "rev-vdW-DF2, if a metal atom can join or leave the film with one halogen, as at a kink": {"50 °C": "no growth of Mo, with solid Al2O3 favoured; the co-reactant by itself, from the clean face, goes on depositing its own metal", "75 °C": "growth, with solid Al2O3 favoured; the co-reactant by itself, from the clean face, goes on depositing its own metal", "100 to 150 °C": "no growth of Mo, with solid AlF3 favoured; the co-reactant by itself, from the clean face, goes on depositing its own metal", "175 to 275 °C": "no growth of Mo, with solid Al2O3 favoured; the co-reactant by itself, from the clean face, goes on depositing its own metal", "300 °C": "the cycles deposit an excess of the co-reactant's metal, off the film's composition, with solid Al2O3 favoured; the co-reactant by itself, from the clean face, goes on depositing its own metal", "325 °C": "the cycles deposit an excess of the co-reactant's metal, off the film's composition, with solid MoC favoured; the co-reactant by itself, from the clean face, goes on depositing its own metal", "350 °C": "the cycles deposit an excess of the co-reactant's metal, off the film's composition, with solid Al2O3 favoured; the co-reactant by itself, from the clean face, goes on depositing its own metal", "375 to 400 °C": "the cycles deposit an excess of the co-reactant's metal, with solid Al2O3 favoured; the co-reactant by itself, from the clean face, goes on depositing its own metal", "425 to 500 °C": "the cycles deposit an excess of the co-reactant's metal, off the film's composition, with solid Al2O3 favoured; the co-reactant by itself, from the clean face, goes on depositing its own metal", "525 to 650 °C": "the cycles deposit an excess of the co-reactant's metal, off the film's composition, with solid C favoured; the co-reactant by itself, from the clean face, goes on depositing its own metal"}}, "one_simulated_cycle": {"about": "The mean of the last 28 of the 100 cycles, which swing, of rev-vdW-DF2's simulation at 75 °C, on each nm². Only the largest amounts are given.", "doses": [{"dose": "MoOF4", "gases_given_off_less_taken_up": {"MoOF4(g)": -22, "AlHF2(g)": 13, "MoO2F2(g)": 10, "MoF5(g)": 6.0}, "left_after_its_purge": {"Al*": 11, "MoO2F2*": 4.4, "AlF*": 3.6, "AlF3*": 3.6, "O*": 0.85, "MoO2F*": 0.084}}, {"dose": "AlH3(N(CH3)3)", "gases_given_off_less_taken_up": {"AlH3(N(CH3)3)(g)": -18, "N(CH3)3(g)": 18, "H2(g)": 18, "AlHF2(g)": 5.3, "MoO2F2(g)": 0.49, "MoOF4(g)": 0.22}, "left_after_its_purge": {"Al*": 14, "H*": 13, "AlF*": 11, "O*": 8.4, "AlO*": 0.23}}]}, "simulated_window_up_to_400_°C": {"rev-vdW-DF2": "none", "r²SCAN+rVV10": "none", "optB88-vdW": "none", "RPBE": "none", "agreement": "No functional has one.", "rev-vdW-DF2, if every adsorbate crowds every other": "none", "rev-vdW-DF2, if the steps whose tops weren't found have no barrier": "none", "rev-vdW-DF2, if a metal atom can join or leave the film with one halogen, as at a kink": "none"}}